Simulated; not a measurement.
{"series": "Hf0.5Zr0.5O2 with n Ga on cation sites and n F on anion sites, in a cell of 32 formula units, stress-free", "what_changes": "the number n", "about": "These values are gathered from the members' own records, and the series may have further members that aren't given here. A pair of members is compared in the methods that have both. The methods disagree on it if two put it in opposite orders, each by more than any stated margin, and it's otherwise too close to tell if one is within that margin. Signs are counted likewise. A percentage is null where the mean size is within the margin. Agreement between methods doesn't show that they're right.", "quantities": [{"quantity": "the monoclinic (P2₁/c) phase's energy over the polar phase's, in meV per formula unit", "methods_and_checks": ["DFT, from structures that the learned potential PET-MAD proposed. Each semilocal functional has its own relaxations, and any other method is a single point on those of r²SCAN+rVV10. The nearest checks against measurements follow, for r²SCAN+rVV10. The tetragonal phase's energy over the monoclinic's at 0 K, against the heats of that change in hot HfO2 and ZrO2: 28% too high on 2 values (mark 30%); the change is 98% off. This missed our marks. Whether the dopants with which one lab found a high remanent polarisation (Y, La, Sr, Ba, Nd, Sm and Er) favour polar over monoclinic HfO2, at 6.25%, more than those with a low one (Al, Ga, In, Mg, Co and Ni): 42 of 42 pairs go the right way. This met our marks. The order within either group wasn't tested. Which way HfO2's phases move with more Y, Sr, Ba, Mg or Ce, against experiment: 5 of 6 go the right way. This met our marks. The wrong one is Mg's."], "members": [{"member": "n = 0 (Hf16Zr16O64)", "r²SCAN+rVV10": -38.9, "r²SCAN": -55.7, "PBEsol": -56.4, "LDA": -44.2, "HSE06": -65.6}, {"member": "n = 1 (Zr16Hf15GaO63F)", "r²SCAN+rVV10": -38.2, "r²SCAN": -55.2, "PBEsol": -55.0, "LDA": -42.3, "HSE06": -65.6}, {"member": "n = 2 (Hf15Zr15Ga2O62F2)", "r²SCAN+rVV10": -31.8, "r²SCAN": -48.3, "PBEsol": -48.1, "LDA": -35.0, "HSE06": -59.1}], "agreement": {"margin": 2.0, "all methods": {"on_each_member's_sign": {"agree": 3, "disagree": 0}, "on_each_pair's_order": {"agree": 2, "disagree": 0, "too_close_to_tell": 1}}, "r²SCAN against r²SCAN+rVV10": {"on_each_member's_sign": {"agree": 3, "disagree": 0}, "on_each_pair's_order": {"agree": 2, "disagree": 0, "too_close_to_tell": 1}, "mean_difference": -16.8, "mean_absolute_difference_as_percent_of_the_mean_size": 46.2, "mean_absolute_difference_in_changes_between_members_as_percent_of_their_mean_size": 7.0}, "PBEsol against r²SCAN+rVV10": {"on_each_member's_sign": {"agree": 3, "disagree": 0}, "on_each_pair's_order": {"agree": 2, "disagree": 0, "too_close_to_tell": 1}, "mean_difference": -16.9, "mean_absolute_difference_as_percent_of_the_mean_size": 46.5, "mean_absolute_difference_in_changes_between_members_as_percent_of_their_mean_size": 16.9}, "LDA against r²SCAN+rVV10": {"on_each_member's_sign": {"agree": 3, "disagree": 0}, "on_each_pair's_order": {"agree": 2, "disagree": 0, "too_close_to_tell": 1}, "mean_difference": -4.2, "mean_absolute_difference_as_percent_of_the_mean_size": 11.6, "mean_absolute_difference_in_changes_between_members_as_percent_of_their_mean_size": 29.6}, "HSE06 against r²SCAN+rVV10": {"on_each_member's_sign": {"agree": 3, "disagree": 0}, "on_each_pair's_order": {"agree": 2, "disagree": 0, "too_close_to_tell": 1}, "mean_difference": -27.1, "mean_absolute_difference_as_percent_of_the_mean_size": 74.7, "mean_absolute_difference_in_changes_between_members_as_percent_of_their_mean_size": 9.9}}}, {"quantity": "the tetragonal (P4₂/nmc) phase's energy over the polar phase's, in meV per formula unit", "methods_and_checks": ["DFT, from structures that the learned potential PET-MAD proposed. Each semilocal functional has its own relaxations, and any other method is a single point on those of r²SCAN+rVV10. The nearest checks against measurements follow, for r²SCAN+rVV10. The tetragonal phase's energy over the monoclinic's at 0 K, against the heats of that change in hot HfO2 and ZrO2: 28% too high on 2 values (mark 30%); the change is 98% off. This missed our marks. Whether the dopants with which one lab found a high remanent polarisation (Y, La, Sr, Ba, Nd, Sm and Er) favour polar over monoclinic HfO2, at 6.25%, more than those with a low one (Al, Ga, In, Mg, Co and Ni): 42 of 42 pairs go the right way. This met our marks. The order within either group wasn't tested. Which way HfO2's phases move with more Y, Sr, Ba, Mg or Ce, against experiment: 5 of 6 go the right way. This met our marks. The wrong one is Mg's."], "members": [{"member": "n = 0 (Hf16Zr16O64)", "r²SCAN+rVV10": 53.9, "r²SCAN": 56.4, "PBEsol": 50.5, "LDA": 39.2, "HSE06": 54.2}, {"member": "n = 1 (Zr16Hf15GaO63F)", "note": "Its own record lists a doubt. Of the Hf and Zr that could have eight bonds in the tetragonal cell, fewer keep them in r²SCAN (52%) than in r²SCAN+rVV10 (94%). So that cell has distorted there, and part of the difference between the functionals is one of structure.", "r²SCAN+rVV10": 38.9, "PBEsol": 37.7, "LDA": 27.0, "HSE06": 40.3}, {"member": "n = 2 (Hf15Zr15Ga2O62F2)", "r²SCAN+rVV10": 29.2, "r²SCAN": 29.9, "PBEsol": 29.0, "LDA": 22.1, "HSE06": 30.4}]}, {"quantity": "the polar phase's gap, in eV", "methods_and_checks": ["DFT, from structures that the learned potential PET-MAD proposed. Each semilocal functional has its own relaxations, and any other method is a single point on those of r²SCAN+rVV10. The gap counts a defect's level. The nearest checks against measurements follow. The HSE06 gap, against a film of Hf0.5Zr0.5O2: 6% too high on 1 value (mark 10%). This met our marks."], "members": [{"member": "n = 0 (Hf16Zr16O64)", "r²SCAN+rVV10": 4.58, "r²SCAN": 4.58, "PBEsol": 4.03, "LDA": 4.05, "HSE06": 5.72}, {"member": "n = 1 (Zr16Hf15GaO63F)", "r²SCAN+rVV10": 4.53, "r²SCAN": 4.54, "PBEsol": 3.98, "LDA": 3.99, "HSE06": 5.67}, {"member": "n = 2 (Hf15Zr15Ga2O62F2)", "r²SCAN+rVV10": 4.56, "r²SCAN": 4.58, "PBEsol": 4.01, "LDA": 4.01, "HSE06": 5.71}], "agreement": {"margin": 0.03, "all methods": {"on_each_member's_sign": {"agree": 3, "disagree": 0}, "on_each_pair's_order": {"agree": 1, "disagree": 0, "too_close_to_tell": 2}}, "r²SCAN against r²SCAN+rVV10": {"on_each_member's_sign": {"agree": 3, "disagree": 0}, "on_each_pair's_order": {"agree": 1, "disagree": 0, "too_close_to_tell": 2}, "mean_difference": 0.01, "mean_absolute_difference_as_percent_of_the_mean_size": 0.2, "mean_absolute_difference_in_changes_between_members_as_percent_of_their_mean_size": 40.0}, "PBEsol against r²SCAN+rVV10": {"on_each_member's_sign": {"agree": 3, "disagree": 0}, "on_each_pair's_order": {"agree": 1, "disagree": 0, "too_close_to_tell": 2}, "mean_difference": -0.55, "mean_absolute_difference_as_percent_of_the_mean_size": 12.1, "mean_absolute_difference_in_changes_between_members_as_percent_of_their_mean_size": 0.0}, "LDA against r²SCAN+rVV10": {"on_each_member's_sign": {"agree": 3, "disagree": 0}, "on_each_pair's_order": {"agree": 1, "disagree": 0, "too_close_to_tell": 2}, "mean_difference": -0.54, "mean_absolute_difference_as_percent_of_the_mean_size": 11.9, "mean_absolute_difference_in_changes_between_members_as_percent_of_their_mean_size": 40.0}, "HSE06 against r²SCAN+rVV10": {"on_each_member's_sign": {"agree": 3, "disagree": 0}, "on_each_pair's_order": {"agree": 1, "disagree": 0, "too_close_to_tell": 2}, "mean_difference": 1.14, "mean_absolute_difference_as_percent_of_the_mean_size": 25.1, "mean_absolute_difference_in_changes_between_members_as_percent_of_their_mean_size": 20.0}}}, {"quantity": "the barrier to uniform reversal by the tetragonal structure, in meV per formula unit", "methods_and_checks": ["DFT, from structures that the learned potential PET-MAD proposed. Each semilocal functional has its own relaxations, and any other method is a single point on those of r²SCAN+rVV10. A barrier is its top over the starting state, so it leaves out the larger climb from any lower structure on the way. Barriers have no measured values. The nearest checks against measurements follow, for r²SCAN+rVV10. The steepest slope of a uniform reversal's energy against its polarisation, on the route where it's least, against the coercive fields along c of (111) HfO2 films with Ce, Y or Zr: 7.7 times as large on 5 values (mark 50%). This missed our marks. Films switch by nuclei and moving walls."], "members": [{"member": "n = 0 (Hf16Zr16O64)", "r²SCAN+rVV10": 62.2, "r²SCAN": 61.1, "PBEsol": 59.2, "LDA": 56.9, "HSE06": 59.4}, {"member": "n = 1 (Zr16Hf15GaO63F)", "r²SCAN+rVV10": 52.2, "r²SCAN": 57.7, "PBEsol": 50.5, "LDA": 49.0, "HSE06": 49.8}, {"member": "n = 2 (Hf15Zr15Ga2O62F2)", "r²SCAN+rVV10": 50.9, "r²SCAN": 48.3, "PBEsol": 49.7, "LDA": 49.7, "HSE06": 48.2}], "agreement": {"margin": 2.0, "all methods": {"on_each_member's_sign": {"agree": 3, "disagree": 0}, "on_each_pair's_order": {"agree": 2, "disagree": 0, "too_close_to_tell": 1}}, "r²SCAN against r²SCAN+rVV10": {"on_each_member's_sign": {"agree": 3, "disagree": 0}, "on_each_pair's_order": {"agree": 2, "disagree": 0, "too_close_to_tell": 1}, "mean_difference": 0.6, "mean_absolute_difference_as_percent_of_the_mean_size": 5.6, "mean_absolute_difference_in_changes_between_members_as_percent_of_their_mean_size": 71.7}, "PBEsol against r²SCAN+rVV10": {"on_each_member's_sign": {"agree": 3, "disagree": 0}, "on_each_pair's_order": {"agree": 2, "disagree": 0, "too_close_to_tell": 1}, "mean_difference": -1.97, "mean_absolute_difference_as_percent_of_the_mean_size": 3.6, "mean_absolute_difference_in_changes_between_members_as_percent_of_their_mean_size": 15.9}, "LDA against r²SCAN+rVV10": {"on_each_member's_sign": {"agree": 3, "disagree": 0}, "on_each_pair's_order": {"agree": 2, "disagree": 0, "too_close_to_tell": 1}, "mean_difference": -3.23, "mean_absolute_difference_as_percent_of_the_mean_size": 5.9, "mean_absolute_difference_in_changes_between_members_as_percent_of_their_mean_size": 36.3}, "HSE06 against r²SCAN+rVV10": {"on_each_member's_sign": {"agree": 3, "disagree": 0}, "on_each_pair's_order": {"agree": 2, "disagree": 0, "too_close_to_tell": 1}, "mean_difference": -2.63, "mean_absolute_difference_as_percent_of_the_mean_size": 4.8, "mean_absolute_difference_in_changes_between_members_as_percent_of_their_mean_size": 3.5}}}, {"quantity": "the barrier to uniform reversal across the cation planes, in meV per formula unit", "methods_and_checks": ["DFT, from structures that the learned potential PET-MAD proposed. Each semilocal functional has its own relaxations, and any other method is a single point on those of r²SCAN+rVV10. A barrier is its top over the starting state, so it leaves out the larger climb from any lower structure on the way. Barriers have no measured values. The nearest checks against measurements follow, for r²SCAN+rVV10. The steepest slope of a uniform reversal's energy against its polarisation, on the route where it's least, against the coercive fields along c of (111) HfO2 films with Ce, Y or Zr: 7.7 times as large on 5 values (mark 50%). This missed our marks. Films switch by nuclei and moving walls."], "members": [{"member": "n = 0 (Hf16Zr16O64)", "r²SCAN+rVV10": 148.2, "r²SCAN": 161.8, "PBEsol": 152.4, "LDA": 148.3, "HSE06": 181.5}, {"member": "n = 1 (Zr16Hf15GaO63F)", "r²SCAN+rVV10": 138.4, "r²SCAN": 152.0, "PBEsol": 142.5, "LDA": 138.7, "HSE06": 171.1}, {"member": "n = 2 (Hf15Zr15Ga2O62F2)", "r²SCAN+rVV10": 133.8, "r²SCAN": 147.7, "PBEsol": 136.8, "LDA": 132.5, "HSE06": 165.7}], "agreement": {"margin": 2.0, "all methods": {"on_each_member's_sign": {"agree": 3, "disagree": 0}, "on_each_pair's_order": {"agree": 3, "disagree": 0}}, "r²SCAN against r²SCAN+rVV10": {"on_each_member's_sign": {"agree": 3, "disagree": 0}, "on_each_pair's_order": {"agree": 3, "disagree": 0}, "mean_difference": 13.7, "mean_absolute_difference_as_percent_of_the_mean_size": 9.8, "mean_absolute_difference_in_changes_between_members_as_percent_of_their_mean_size": 2.1}, "PBEsol against r²SCAN+rVV10": {"on_each_member's_sign": {"agree": 3, "disagree": 0}, "on_each_pair's_order": {"agree": 3, "disagree": 0}, "mean_difference": 3.77, "mean_absolute_difference_as_percent_of_the_mean_size": 2.7, "mean_absolute_difference_in_changes_between_members_as_percent_of_their_mean_size": 8.3}, "LDA against r²SCAN+rVV10": {"on_each_member's_sign": {"agree": 3, "disagree": 0}, "on_each_pair's_order": {"agree": 3, "disagree": 0}, "mean_difference": -0.3, "mean_absolute_difference_as_percent_of_the_mean_size": 0.4, "mean_absolute_difference_in_changes_between_members_as_percent_of_their_mean_size": 11.1}, "HSE06 against r²SCAN+rVV10": {"on_each_member's_sign": {"agree": 3, "disagree": 0}, "on_each_pair's_order": {"agree": 3, "disagree": 0}, "mean_difference": 32.6, "mean_absolute_difference_as_percent_of_the_mean_size": 23.3, "mean_absolute_difference_in_changes_between_members_as_percent_of_their_mean_size": 9.7}}}, {"quantity": "the barrier on the lowest free path found, in meV per formula unit", "methods_and_checks": ["DFT, from structures that the learned potential PET-MAD proposed. Each semilocal functional has its own relaxations, and any other method is a single point on those of r²SCAN+rVV10. A barrier is its top over the starting state, so it leaves out the larger climb from any lower structure on the way. On a free path the rows of atoms needn't reverse in step, so its barrier depends on the cell's size. The main method is r²SCAN+rVV10. The other methods have only the saddle that is highest in the main one. Barriers have no measured values. The nearest checks against measurements follow, for r²SCAN+rVV10. The steepest slope of a uniform reversal's energy against its polarisation, on the route where it's least, against the coercive fields along c of (111) HfO2 films with Ce, Y or Zr: 7.7 times as large on 5 values (mark 50%). This missed our marks. Films switch by nuclei and moving walls."], "members": [{"member": "n = 0 (Hf16Zr16O64)", "r²SCAN+rVV10": 56.8, "r²SCAN": 61.4, "PBEsol": 56.3, "LDA": 55.9}, {"member": "n = 1 (Zr16Hf15GaO63F)", "note": "Its rows are in step at its top.", "r²SCAN+rVV10": 49.2, "r²SCAN": 48.2, "PBEsol": 47.6, "LDA": 44.6, "HSE06": 47.5}, {"member": "n = 2 (Hf15Zr15Ga2O62F2)", "r²SCAN+rVV10": 44.3, "r²SCAN": 42.2, "PBEsol": 42.9, "LDA": 42.7, "HSE06": 41.7}]}, {"quantity": "the polarisation that reverses by the tetragonal structure, in μC/cm²", "methods_and_checks": ["DFT, from structures that the learned potential PET-MAD proposed. Each semilocal functional has its own relaxations, and any other method is a single point on those of r²SCAN+rVV10. The nearest checks against measurements follow, for r²SCAN+rVV10. The polarisation by the tetragonal route, against spontaneous ones inferred from Y-doped HfO2 films: 12% off on 3 values (mark 20%). This met our marks. That polarisation, against √3 times the remanent one of (111) HfO2 films with Ce, Y or Zr: 2.1 times as large on 5 values (mark 20%); the changes are 46% off; 2 of 2 go the right way. This missed our marks. A remanent value counts only the part of a film that is polar and switches."], "members": [{"member": "n = 0 (Hf16Zr16O64)", "r²SCAN+rVV10": 53.8, "r²SCAN": 52.0, "PBEsol": 54.5, "LDA": 56.7}, {"member": "n = 1 (Zr16Hf15GaO63F)", "r²SCAN+rVV10": 50.4, "r²SCAN": 48.4, "PBEsol": 51.1, "LDA": 53.5}, {"member": "n = 2 (Hf15Zr15Ga2O62F2)", "r²SCAN+rVV10": 46.1, "r²SCAN": 43.8, "PBEsol": 46.9, "LDA": 49.6}], "agreement": {"margin": 0.3, "all methods": {"on_each_member's_sign": {"agree": 3, "disagree": 0}, "on_each_pair's_order": {"agree": 3, "disagree": 0}}, "r²SCAN against r²SCAN+rVV10": {"on_each_member's_sign": {"agree": 3, "disagree": 0}, "on_each_pair's_order": {"agree": 3, "disagree": 0}, "mean_difference": -2.03, "mean_absolute_difference_as_percent_of_the_mean_size": 4.1, "mean_absolute_difference_in_changes_between_members_as_percent_of_their_mean_size": 6.5}, "PBEsol against r²SCAN+rVV10": {"on_each_member's_sign": {"agree": 3, "disagree": 0}, "on_each_pair's_order": {"agree": 3, "disagree": 0}, "mean_difference": 0.733, "mean_absolute_difference_as_percent_of_the_mean_size": 1.5, "mean_absolute_difference_in_changes_between_members_as_percent_of_their_mean_size": 1.3}, "LDA against r²SCAN+rVV10": {"on_each_member's_sign": {"agree": 3, "disagree": 0}, "on_each_pair's_order": {"agree": 3, "disagree": 0}, "mean_difference": 3.17, "mean_absolute_difference_as_percent_of_the_mean_size": 6.3, "mean_absolute_difference_in_changes_between_members_as_percent_of_their_mean_size": 7.8}}}, {"quantity": "the polarisation that reverses across the cation planes, in μC/cm²", "methods_and_checks": ["DFT, from structures that the learned potential PET-MAD proposed. Each semilocal functional has its own relaxations, and any other method is a single point on those of r²SCAN+rVV10. The nearest checks against measurements follow, for r²SCAN+rVV10. The polarisation by the tetragonal route, against spontaneous ones inferred from Y-doped HfO2 films: 12% off on 3 values (mark 20%). This met our marks. That polarisation, against √3 times the remanent one of (111) HfO2 films with Ce, Y or Zr: 2.1 times as large on 5 values (mark 20%); the changes are 46% off; 2 of 2 go the right way. This missed our marks. A remanent value counts only the part of a film that is polar and switches."], "members": [{"member": "n = 0 (Hf16Zr16O64)", "r²SCAN+rVV10": 67.3, "r²SCAN": 68.5, "PBEsol": 67.0, "LDA": 66.7}, {"member": "n = 1 (Zr16Hf15GaO63F)", "r²SCAN+rVV10": 68.7, "r²SCAN": 70.1, "PBEsol": 68.3, "LDA": 67.9}, {"member": "n = 2 (Hf15Zr15Ga2O62F2)", "r²SCAN+rVV10": 70.7, "r²SCAN": 72.3, "PBEsol": 70.1, "LDA": 69.6}], "agreement": {"margin": 0.3, "all methods": {"on_each_member's_sign": {"agree": 3, "disagree": 0}, "on_each_pair's_order": {"agree": 3, "disagree": 0}}, "r²SCAN against r²SCAN+rVV10": {"on_each_member's_sign": {"agree": 3, "disagree": 0}, "on_each_pair's_order": {"agree": 3, "disagree": 0}, "mean_difference": 1.4, "mean_absolute_difference_as_percent_of_the_mean_size": 2.0, "mean_absolute_difference_in_changes_between_members_as_percent_of_their_mean_size": 11.8}, "PBEsol against r²SCAN+rVV10": {"on_each_member's_sign": {"agree": 3, "disagree": 0}, "on_each_pair's_order": {"agree": 3, "disagree": 0}, "mean_difference": -0.433, "mean_absolute_difference_as_percent_of_the_mean_size": 0.6, "mean_absolute_difference_in_changes_between_members_as_percent_of_their_mean_size": 8.8}, "LDA against r²SCAN+rVV10": {"on_each_member's_sign": {"agree": 3, "disagree": 0}, "on_each_pair's_order": {"agree": 3, "disagree": 0}, "mean_difference": -0.833, "mean_absolute_difference_as_percent_of_the_mean_size": 1.2, "mean_absolute_difference_in_changes_between_members_as_percent_of_their_mean_size": 14.7}}}]}